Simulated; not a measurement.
{"formula": "Sc8NiSn2", "space_group": "C2/m", "property": "plasma frequency and Fermi velocity", "method": {"name": "r²SCAN", "program": "The DFT code and BoltzTraP2 26.3.1", "known_error": "In our tests on 28 metals, its plasma frequencies missed the measured ones by 13% in the median and were mostly too high, most of all in the magnets Fe and FeSn, at 1.7 and 2.6 times the measured."}, "notes": ["BoltzTraP2 interpolated the bands from 1675 irreducible k-points. The sums over the Fermi surface are at 300 K, without spin–orbit coupling. The plasma frequency is Drude's, unscreened. All electrons are taken to have one mean free path λ, which isn't calculated. Correlations that make electrons heavier are left out.", "These are the figures of the magnetic order that is given, and can change much with that order."], "caution": "The crystal's structure or ground state is in some doubt; see the notes after the results.", "values": {"plasma_frequency_eV": 1.83, "rms_fermi_velocity_1e5_m_per_s": 1.81, "resistivity_times_mean_free_path_1e-16_ohm_m2": 28.6, "lowest_plasma_frequency_eV": 1.71, "highest_plasma_frequency_eV": 2.05, "resistivity_times_mean_free_path_along_best_axis_1e-16_ohm_m2": 22.9, "resistivity_times_mean_free_path_along_worst_axis_1e-16_ohm_m2": 33.6, "spin_polarisation_of_current_percent": -16}, "structure": {"cell": {"a": 16.947, "b": 4.941, "c": 6.211, "beta": 110.36}, "sites": [["Sc", "4i", 0.0882, 0, 0.746], ["Sc", "4i", 0.1402, 0, 0.3175], ["Sc", "4i", 0.2879, 0, 0.8708], ["Sc", "4i", 0.4902, 0, 0.7584], ["Ni", "2a", 0, 0, 0], ["Sn", "4i", 0.3272, 0, 0.3732]], "relaxed_in": "r²SCAN", "starting_structure": "a calculated one from the Alexandria database"}, "ground_state": {"method": "r²SCAN", "program": "dft", "energy_above_hull_meV_per_atom": 102, "magnetic_order": "ferromagnetic", "kind_of_order_is_decided_in_this_method": false}, "notes_on_the_results": {"notes": ["The plasma frequency is 2.05 eV at 10° from c and 1.71 across that direction, with a root mean square of 1.83.", "The resistivity times λ is 22.9 × 10⁻¹⁶ Ω m² at 11° from c, 31.9 along b and 33.6 at 11° from the normal to the bc plane, with a harmonic mean of 28.6.", "The mean plasma frequency is 1.18 eV for the majority spin and 1.40 eV for the minority spin, which add in squares. In these sums the two spins have 0.43 and 0.44 states per eV and atom, with root-mean-square velocities of 1.66 and 1.94 × 10⁵ m/s. With one relaxation time, the current's spin polarisation is 16%, in favour of the minority spin.", "The remaining notes are on the crystal's structure and ground state.", "The magnetic order is undecided, since the lowest states are too close to rank with confidence. DFT often gives a metal weak moments that the real one lacks, so this one's may not be real."]}, "run_times": {"this_property": ["r²SCAN single point with band energies, 9 runs (11 atoms, 384 k-points, spin-polarised): from 39 s (bands at 264 k-points) to 2.2 min (bands at 706 k-points) on 16 vCPUs, summing to 9.8 min.", "BoltzTraP2, band interpolation and Boltzmann transport, 4 runs (11 atoms, 16 bands): from 6 s (706 irreducible k-points) to 29 s (1,675 irreducible k-points) on 4 vCPUs, summing to 53 s.", "Together these used 2.7 vCPU-hours."]}}